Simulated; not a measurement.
{"formula": "NbBr5", "space_group": "P-1", "property": "the gap, split-off energies, and Rashba and valley splittings of an insulator", "method": {"name": "a study of the band edges with spin–orbit coupling, starting from the crystal as relaxed in r²SCAN+rVV10", "program": "dft", "settings": {"functional": "r2SCAN"}, "run_in": "r²SCAN with spin–orbit coupling", "as_run": ["The DFT code calculated the crystal again in r²SCAN with spin–orbit coupling, self-consistently and with no atom moved."], "in_general": "The DFT code finds the band edges self-consistently with spin–orbit coupling, on the ground state's structure. A Rashba or other linear coefficient is half the slope at which the spins' branches part, from where time reversal joins them. In r²SCAN, split-off energies lie typically 5% under the measurements in Carrier and Wei (arXiv:cond-mat/0403409). One giant Rashba splitting matches Sakano's photoemission (arXiv:1205.3005). The gaps are too narrow. The DFT code gives the levels and spins. Our own scripts take their differences and slopes, and take the crystal field out of a split-off energy by Hopfield's model."}, "notes": ["The DFT code calculated the crystal again in r²SCAN with spin–orbit coupling, self-consistently and with no atom moved.", "The crystal has an inversion, which with time reversal keeps every level twofold, so no band's spins are split."], "structure": {"cell": {"a": 6.485, "b": 7.067, "c": 9.614, "alpha": 108.93, "beta": 90.89, "gamma": 116.15}, "sites": [["Nb", "2i", 0.1073, 0.2225, 0.2236], ["Br", "2i", 0.0763, 0.8139, 0.5621], ["Br", "2i", 0.1236, 0.6156, 0.8516], ["Br", "2i", 0.2479, 0.1873, 0.9547], ["Br", "2i", 0.3105, 0.0051, 0.2484], ["Br", "2i", 0.4559, 0.5861, 0.3348]], "relaxed_in": "r²SCAN+rVV10", "starting_structure": "a measured one from the Crystallography Open Database"}, "values": {"band_gap_with_spin–orbit_coupling_in_r²SCAN_in_eV": 1.66, "split-off_energy_of_the_valence_edge_in_r²SCAN_in_eV": null, "spin_splitting_at_the_valence_edge_in_r²SCAN_in_meV": 0, "linear_coefficient_of_the_valence_edge's_spin_splitting_in_r²SCAN_in_eV_Å": 0, "share_of_Rashba's_pattern_in_the_valence_edge's_spins_in_r²SCAN_in_%": 0, "share_of_the_valence_edge's_spins_on_one_axis_in_r²SCAN_in_%": null, "overall_share_of_the_valence_edge's_spins_on_one_axis_in_r²SCAN_in_%": null, "split-off_energy_of_the_conduction_edge_in_r²SCAN_in_eV": null, "spin_splitting_at_the_conduction_edge_in_r²SCAN_in_meV": 0, "linear_coefficient_of_the_conduction_edge's_spin_splitting_in_r²SCAN_in_eV_Å": 0, "share_of_Rashba's_pattern_in_the_conduction_edge's_spins_in_r²SCAN_in_%": 0, "share_of_the_conduction_edge's_spins_on_one_axis_in_r²SCAN_in_%": null, "overall_share_of_the_conduction_edge's_spins_on_one_axis_in_r²SCAN_in_%": null, "valley_splitting_of_the_valence_edge_in_r²SCAN_in_meV": 0}, "notes_on_the_results": {"notes": ["Band gap with the coupling: 1.66 eV, indirect, from Γ to a point near k = (0.29, 0.19, −0.33), against 1.76 eV without it. At the valence edge's k-point the direct gap is only 81 meV wider. Here k is in the reciprocal axes of the conventional cell.", "Without the coupling, neither edge is a threefold level that lies clear of the other bands, so no split-off energy is given."]}, "run_times": {"this_calculation": ["r²SCAN single point (12 atoms, 32 k-points): 10 s on 4 vCPUs (AMD EPYC).", "r²SCAN single point (12 atoms, 120 k-points): 6 s on 16 vCPUs (AMD EPYC).", "r²SCAN single point with band energies, 3 runs (12 atoms, 32 k-points): from 4 s (bands at 31 k-points) to 10 s (bands at 132 k-points) on 16 vCPUs, summing to 19 s.", "r²SCAN+SOC single point with band energies (12 atoms, 32 k-points, with a search for the band edges over many further k-points): 10 s on 16 vCPUs (AMD EPYC).", "Together these used 10 vCPU-minutes."]}}